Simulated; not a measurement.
{"formula": "EuOs4B4", "space_group": "P4_2/n", "property": "magnetic ground state among collinear orders", "method": {"name": "r²SCAN", "program": "dft", "known_error": "On compounds whose moments are Eu's in our tests, it told rightly whether a magnet has a net moment or is an antiferromagnet in 40 of 65, gave a net moment to 25 of the 51 antiferromagnets, and gave moments to all 6 that have no magnetic order. Its competing phases and elements may have used one too. Put on one zero, their energies agreed within 0.13 meV per atom in nine of ten, but about one magnetic run in fifty ended in another state."}, "notes": ["The moments are spins alone, and a site's is that within a sphere whose radius is about 0.4 of its atom's shortest bond.", "The values with spin–orbit coupling rest on a further run, with no atom moved and the spins started along c. All the others leave it out.", "r²SCAN puts Eu's filled 4f levels too high, which narrows the gap of a compound of divalent Eu or closes it, and its volume can be 5% too small. It also binds trivalent Eu too weakly, by about 0.6 eV for each Eu atom beyond its usual error, in our test against measurement.", "r²SCAN can choose the wrong magnetic order in a metal."], "caution": "Some of these results are doubtful; see the notes after them.", "structure": {"origin_choice": 2, "cell": {"a": 7.567, "c": 3.997}, "sites": [["Eu", "2a", 0.25, 0.25, 0.25], ["Os", "8g", 0.1054, 0.6416, 0.1367], ["B", "8g", 0.0321, 0.9138, 0.1385]], "relaxed_in": "r²SCAN", "starting_structure": "a calculated one from the Materials Project"}, "values": {"magnetic_order": "ferromagnetic", "kind_of_order_is_decided_in_this_method": true, "net_moment_μB_per_formula_unit": 5.78, "magnetisation_T": 0.59, "site_moments_μB": {"Eu": 6.55, "Os": -0.16}, "spin_polarisation_at_fermi_level_percent": -1, "with_spin_orbit": {"sizes_of_spin_moments_μB": {"Eu": 6.52, "Os": 0.13}, "net_spin_moment_μB_per_formula_unit": 5.88}, "without_it_on_the_same_k_points": {"sizes_of_spin_moments_μB": {"Eu": 6.56, "Os": 0.15}, "net_spin_moment_μB_per_formula_unit": 5.81}, "list_of_orders": [{"order": "parallel spins", "energy_meV_per_magnetic_atom": 0}, {"order": "spins opposed in all of the Eu–Eu pairs at 4.00 Å and half at 5.71 Å", "energy_meV_per_magnetic_atom": 5.5}, {"order": "spins opposed in none of the Eu–Eu pairs at 4.00 Å and half at 5.71 Å", "energy_meV_per_magnetic_atom": 5.9}, {"order": "spins opposed in none of the Eu–Eu pairs at 4.00 Å and all at 5.71 Å", "energy_meV_per_magnetic_atom": 10.2}]}, "ground_state": {"method": "r²SCAN", "program": "dft", "energy_above_hull_meV_per_atom": 0}, "notes_on_the_results": {"notes": ["By their coarse meshes of k-points, the list's energies can be several meV off.", "The polarisation is averaged over about 0.1 eV, and is negative since it favours the minority spin.", "This is the lowest state found from six collinear starts. The list's distances and energies, per Eu, are from rougher runs with fewer k-points, on the structure relaxed from parallel spins. With the two compared states relaxed and with the full k-points, the best other state lies 4.4 meV per Eu higher. The list leaves out further states, from +14.0 up."]}}